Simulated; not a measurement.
{"step": "CH3CH2CHCH2* → CH3CHCHCH2* + H*", "face": "Ir(111)", "about": "Part of a network of reactions for the thermal atomic layer deposition of Ir on itself. The slab was cut from the crystal at rev-vdW-DF2's lattice (a = 3.859 Å), and is 11.1 Å thick, with its lowest 67% of atoms held. In rev-vdW-DF2's tests of this slab with Cl, CO and an adatom, a finer k-mesh than the energies' moved an energy of adsorption by up to 0.02 eV (1.0%), a wider cell (where the site was the same) by 0.05 eV (2.3%), and more held layers by 0.06 eV (2.9%), where the percentages are of those energies' mean size.", "method": "Plane-wave PAW DFT in our DFT code. rev-vdW-DF2 made the structures and vibrations, from starts that learned potentials proposed, and r²SCAN+rVV10, optB88-vdW and RPBE are single points on those structures. optB88-vdW is close kin to rev-vdW-DF2, so their agreement shows little, and RPBE has no dispersion, so it binds large fragments too weakly. A star marks what is adsorbed. Each fragment is alone in its cell on a clean face, where a film that grows is crowded and rough. Energies are electronic, with no zero-point energy unless they say so. The slab is Ir96, with its lowest 64 atoms held, in a cell of 1.03 nm² by 30 Å, with a dipole correction. Its k-mesh is 2×2 shifted for structures and 3×3 shifted for energies, which are extrapolated from a Gaussian smearing of 0.2 eV. Each energy had a search for lower electronic states. rev-vdW-DF2's also tested for a magnet, and the other methods have spin only where it found one. Wavenumbers are with the slab held still, so by the reduced mass the stretch of a bond to one of its atoms is too low, by up to about half where that atom is much the lighter. Reactants and products are each at their lowest found, and apart, from runs that aren't among those timed here. Free molecules and solids were relaxed in rev-vdW-DF2 too, in cells and meshes of their own, and each method has one cutoff for them and the slab. Atoms count as bonded within 1.22 times the sum of their covalent radii plus 0.1 Å, and hollows of different stacking aren't told apart.", "search": "The learned potential PET-MAD began 18 scans and 40 guesses with the bonds half made, and refined the lowest, which it also tried at 24 other places. Another learned potential climbed from 32 copies of the lowest tops. DFT tried 3 of the lowest paths, and a lower one may exist. Moves between sites and conformers are taken to be faster than the step. One calculator jumped between all these structures, which is the likely cause of any warning on its trajectory's energy.", "known_errors": ["Against 15 barriers of small molecules on Ru, Rh, Ir and NiAl, derived from measurements (three are those of functionals that match molecular beams, one of them RPBE), the mean absolute error was 0.41 eV (46% of the mean size) in rev-vdW-DF2, 0.50 (55%) in r²SCAN+rVV10, 0.35 (39%) in optB88-vdW and 0.16 (18%) in RPBE. On average rev-vdW-DF2 put the 7 from the gas 0.56 eV (77%) too low, the 5 splittings on the surface 0.29 eV (31%) too low and the 3 recombinations 0.28 eV (22%) too high. In rev-vdW-DF2, 29 differences between them of over 0.2 eV (0.87 on average) were 58% off, and 86% had the right sign. So rev-vdW-DF2 missed our pass mark (0.2 eV and 25%, with differences under 50% off and 85% right in sign). RPBE met it. Trends between faces are barely tested. No measured case had a halogen, a precursor or a large ligand, or was on Mo or a silicide.", "A random 162 steps were searched again on PET-MAD alone, about three times as hard and from another seed. In rev-vdW-DF2 its top was over 0.1 eV lower (about 14% of a typical barrier) in 24, and that much higher in 11. Only 10 of the lower ones were converged saddles that lead to the products, and those were at most 0.5 eV lower.", "As a test of the program alone, VASP made r²SCAN+rVV10 single points on the same structures for 1099 steps of smaller fragments without spin. Its barriers differed from our DFT code's by a mean 0.004 eV (0.6% of their mean size), and by at most 0.03."], "outcome": "The top is a saddle that was converged on DFT's forces, with a negative curvature along its mode. DFT relaxations from its two sides gave the structures before and after it. Those could stop at 0.05 eV/Å, so either may be a shelf and no true minimum.", "top_above_the_reactants_eV": {"rev-vdW-DF2": 0.45, "r²SCAN+rVV10": 0.35, "optB88-vdW": 0.56, "RPBE": 0.69, "range": "0.34 eV, 66% of their mean size (0.21 eV without RPBE)"}, "top_above_the_free_molecule_eV": {"rev-vdW-DF2": -0.97, "r²SCAN+rVV10": -1.32, "optB88-vdW": -0.85, "RPBE": 0.34, "range": "1.66 eV, 191% of their mean size (0.47 eV without RPBE)", "signs": "differ, but only by RPBE's"}, "reaction_energy_eV": {"rev-vdW-DF2": -0.49, "r²SCAN+rVV10": -0.65, "optB88-vdW": -0.42, "RPBE": -0.18, "range": "0.47 eV, 108% of their mean size (0.23 eV without RPBE)", "signs": "agree"}, "rates": {"about": "By transition-state theory, at kT/h over the highest in free energy of the top and the two sides, with no tunnelling, diffusion or count of equivalent paths. Where two fragments meet, a constant is per site, and is to be multiplied by both coverages. The adsorbate's atoms vibrate harmonically on a rigid slab, with imaginary modes and those under 50 cm⁻¹ raised to that, which understates the entropy of what is loosely bound.", "°C": [200, 300, 400], "forward": {"rev-vdW-DF2_zero_point_change_to_the_top_eV": -0.12, "rev-vdW-DF2_prefactor_over_the_top_at_300_°C_per_s": "3.9e+12", "log10_rate_constant_per_s": {"rev-vdW-DF2": [9.1, 9.8, 10.2], "r²SCAN+rVV10": [10.2, 10.6, 11.0], "optB88-vdW": [7.9, 8.8, 9.4], "RPBE": [6.5, 7.6, 8.4], "range": [3.7, 3.0, 2.6], "range_without_RPBE": [2.3, 1.8, 1.6]}}, "backward": {"rev-vdW-DF2_zero_point_change_to_the_top_eV": -0.01, "rev-vdW-DF2_prefactor_over_the_top_at_300_°C_per_s": "8.7e+12", "log10_rate_constant_per_s": {"rev-vdW-DF2": [3.0, 4.7, 6.0], "r²SCAN+rVV10": [2.3, 4.2, 5.5], "optB88-vdW": [2.5, 4.4, 5.7], "RPBE": [3.7, 5.3, 6.5], "range": [1.4, 1.1, 1.0], "range_without_RPBE": [0.7, 0.5, 0.5]}}, "from_the_gas": {"about": "Of an ideal gas that is trapped at every collision, and then either leaves or takes this step, on 15 sites a nm².", "collisions_per_site_and_s_at_10_Pa": [11000.0, 9800.0, 9000.0], "log10_chance_per_collision": {"rev-vdW-DF2": [0.0, 0.0, 0.0], "r²SCAN+rVV10": [0.0, 0.0, 0.0], "optB88-vdW": [0.0, 0.0, 0.0], "RPBE": [-8.1, -7.5, -7.1], "range": [8.1, 7.5, 7.1], "range_without_RPBE": [0.0, 0.0, 0.0]}}}, "in_rev-vdW-DF2": {"apart": {"CH3CH2CHCH2*": "C to 1 Ir (×2)", "CH3CHCHCH2*": "C to 1 Ir (×3)", "H*": "H to 1 Ir"}, "along_the_path": {"before": {"eV_against_the_top_on_the_structures_mesh": -0.35, "parting_C6–H7_Å": 1.11, "bonded": "C to 1 Ir (×2)"}, "top": {"eV_against_the_top_on_the_structures_mesh": 0.0, "parting_C6–H7_Å": 1.45, "bonded": "C to 1 Ir (×3); H to 1 Ir"}, "after": {"eV_against_the_top_on_the_structures_mesh": -0.67, "parting_C6–H7_Å": 2.49, "bonded": "C to 1 Ir (×3); H to 3 Ir"}}, "at_the_top": {"bonds_to_the_slab_Å": {"C1–Ir(s)": [2.16], "C4–Ir(s)": [2.21], "C6–Ir(s)": [2.34], "H7–Ir(s)": [1.64]}, "own_bonds_Å": {"C1–C4": 1.43, "C4–C6": 1.5, "C6–C9": 1.53}, "bader_charge_e": 0.08, "bader_charges_e": {"C1": -0.09, "C4": -0.07, "C6": -0.06, "C9": 0.03}, "work_function_eV": {"clean": 5.75, "with_it": 4.65}, "d_band_centre_of_the_bonded_atoms_when_clean_eV": -2.13, "largest_move_of_a_slab_atom_Å": 0.22, "wavenumbers_cm-1": "672i 71 92 120 160 240 287 333 401 420 517 590 777 835 898 949 960 1007 1035 1117 1172 1181 1262 1354 1362 1429 1432 1434 2044 2930 2959 2970 2997 3010 3014 3093", "structure_Å": "C1 0.00 0.00 2.33; H2 0.11 1.05 2.63; H3 -0.92 -0.48 2.67; C4 1.18 -0.80 2.17; H5 1.08 -1.87 2.37; C6 2.56 -0.27 2.41; H7 3.72 0.00 1.59; H8 2.51 0.78 2.74; C9 3.36 -1.15 3.36; H10 4.38 -0.76 3.52; H11 3.44 -2.17 2.97; H12 2.85 -1.19 4.34; Ir(s) 0.29 -0.29 0.21; Ir(s) 3.05 -0.28 0.12"}}, "notes": ["No barrier was sought between the gas and its adsorbed state."], "run_times": ["a search for a fragment's poses with the learned potential PET-MAD (108 atoms): 575 s on 16 vCPUs (AMD EPYC).", "a search for a step's saddles with the learned potential PET-MAD (108 atoms): 1,497 s on 16 vCPUs (AMD EPYC).", "rev-vdW-DF2 search for a saddle and its ends in our DFT code, with the learned potential PET-MAD choosing the steps (108 atoms): 1,139 s on 16 vCPUs (AMD EPYC).", "rev-vdW-DF2 relaxation of a slab in our DFT code (96 atoms): 58 s on 16 vCPUs (AMD EPYC).", "rev-vdW-DF2 single point on a slab in our DFT code, with a search for lower electronic states, 3 runs (96 to 108 atoms): 37 to 681 s each on 16 vCPUs (AMD EPYC).", "r²SCAN+rVV10 single point on a slab in our DFT code, with a search for lower electronic states, 2 runs (96 to 108 atoms): 276 to 415 s each on 16 vCPUs (AMD EPYC, Intel Xeon).", "optB88-vdW single point on a slab in our DFT code, with a search for lower electronic states, 2 runs (96 to 108 atoms): 70 to 134 s each on 16 vCPUs (AMD EPYC).", "RPBE single point on a slab in our DFT code, with a search for lower electronic states, 2 runs (96 to 108 atoms): 52 to 93 s each on 16 vCPUs (AMD EPYC, Intel Xeon).", "searches for saddles and their ends with a learned potential, and not DFT (108 atoms): 21 s on one shared H100.", "rev-vdW-DF2 force constants of an adsorbate by finite differences in our DFT code, 2 runs (108 atoms): 1,303 to 1,363 s each on 16 vCPUs (Intel Xeon)."]}